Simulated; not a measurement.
{"material": "amorphous Si₃₈B₃₇H₂₅ at 2.259 g/cm³", "nominal_atomic_percent": {"B": 37.0, "H": 25.0, "Si": 38.0}, "how_its_cells_were_made": "Learned potentials (NEPs) cooled 6 melts of about 120 atoms (starting temperature 2100 to 2300 K) at 4.7 to 19 K/ps, at the stated density. Of several coolings of each, the amorphous one of lowest energy was annealed by the learned potential PET-MAD. The amorphous ones were 6 from NEP89. VASP, in r²SCAN+rVV10 without spin, then relaxed each glass's atoms at 0 K. Springs hindered gas molecules from forming while it was hot. The density is an input. So fast a quench leaves far more dangling bonds than a real film has, and the composition may really crystallise or unmix.", "cells": 6, "density": {"method": "It's an input.", "g_per_cm3": 2.26}, "pressure": {"method": "The static pressure at that density, in r²SCAN+rVV10 by our DFT code.", "known_error": "It was within 1.5 GPa of VASP's in 19 films. It depends on the quench, and isn't a prediction of a deposited film's stress.", "gpa": 6.3}, "thermal_conductivity": {"method": "Calculated by the harmonic theory of Allen and Feldman, in r²SCAN+rVV10 without spin, by our plane-wave PAW DFT code. That relaxed each cell's atoms again at its volume, to 0.003 eV/Å, and found its force constants by perturbation theory, at 500 eV and the k-point (¼, ¼, ¼). They were interpolated to 4×4×4 wavevectors, with the long-ranged forces of the Born charges. Those forces are left out in cells 1, 2, 5 and 6, where the filled and empty levels at that k-point, which may be a defect's, lie within 0.5 eV, and the levels there are smeared by 0.05 eV. A mode's diffusivity sums its couplings to the others by the heat flux, and we gave that sum's delta function a Gaussian's standard deviation of 1.6 meV, which is four spacings of the lower half of the modes. The modes have Bose–Einstein statistics, and the structure is frozen at every temperature. Anharmonicity, the long free paths of sound waves, any electrons' heat and a film's interfaces are left out.", "known_error": "It failed its check, and can read far too low. For 17 films of silicon nitride, silicon and carbon at room temperature, it gave a median 0.7 of the measured value, and 0.4 to 1.0 for eight in ten. It told them apart no better than one constant does. Hydrogenated silicon came out at a third of the measured value, and a bulk diamond-like carbon at under a tenth. Three carbon films read 0.8 to 1.5 at room temperature, and 0.4 to 0.9 at 100 K.", "numerical_tests": "In tests on ten networks' cells, more k-points moved the value at 300 K by 1% or less, and the Born charges' forces by up to 3%. Twice the atoms raised silicon's by 11%. VASP's force constants, with our own sum, agreed within about 1% in one cell.", "cautions": ["Some of these results are doubtful; see the notes after them."], "at_300_k_w_per_m_k": 0.597, "its_standard_error_over_the_cells": 0.01, "by_cell_at_300_k_w_per_m_k": {"1": 0.601, "2": 0.578, "3": 0.594, "4": 0.563, "5": 0.615, "6": 0.631}, "thermal_diffusivity_at_300_k_mm2_per_s": 0.294, "by_temperature_w_per_m_k": {"100 K": 0.343, "150 K": 0.453, "200 K": 0.521, "250 K": 0.566, "300 K": 0.597, "400 K": 0.636, "500 K": 0.659, "600 K": 0.673}, "notes_on_the_results": {"cautions": ["In cell 6, some interpolated modes away from Γ are imaginary, and are left out.", "In cells 2, 3, 4, 5 and 6, halving or doubling the Gaussian changes the value at 100 K by 11 to 15%."]}}, "minimum_thermal_conductivity": {"method": "Cahill and Pohl's formula, for comparison, with the speeds of sound from Voigt's averages of VASP's r²SCAN+rVV10 elastic constants. For those a learned potential proposed how the ions follow a strain.", "known_error": "For 17 films, the value at 300 K was a median 0.75 of the measured one, and 0.55 to 1.5 for eight in ten. It told them apart no better than one constant does.", "longitudinal_and_transverse_speeds_km_per_s": [8.25, 4.6], "at_300_k_w_per_m_k": 1.5, "at_high_temperature_w_per_m_k": 2.0}, "thermodynamics": {"method": "Our harmonic sums over the same r²SCAN+rVV10 modes of our DFT code, at constant volume.", "known_error": "They weren't checked against measurements. They leave out anharmonicity, expansion, the glass transition and the configurational entropy.", "heat_capacity_j_per_g_k": {"100 K": 0.275, "150 K": 0.453, "200 K": 0.621, "250 K": 0.772, "300 K": 0.9, "400 K": 1.09, "500 K": 1.22, "600 K": 1.31}, "vibrational_entropy_at_300_k_j_per_k_and_mole_of_atoms": 11.4, "zero_point_energy_mev_per_atom": 133.0}, "vibrations": {"method": "Our sums over the same harmonic r²SCAN+rVV10 modes and Allen–Feldman diffusivities of our DFT code, with the cells pooled. A participation ratio is 1 where all atoms share a mode's energy equally.", "known_error": "They weren't checked against measurements. In four cells of various glasses, VASP's wavenumbers agreed within about 5 cm⁻¹ (root mean square). So small a cell describes the lowest band poorly, and overstates a localised mode's participation ratio.", "columns": ["per cent of the modes", "their mean diffusivity in mm²/s", "per cent of the conductivity at 300 K", "their mean participation ratio at Γ", "per cent of the infrared intensity at Γ, by the Born charges of cells 3 and 4"], "by_wavenumber_per_cm": {"0 to 200": [14.9, 0.638, 58.2, 0.28, 5.2], "200 to 400": [16.9, 0.324, 29.7, 0.27, 6.9], "400 to 600": [20.1, 0.1, 8.4, 0.2, 13.5], "600 to 800": [16.1, 0.049, 2.1, 0.18, 13.1], "800 to 1000": [18.8, 0.046, 1.5, 0.17, 11.1], "1000 to 1200": [4.5, 0.026, 0.1, 0.11, 2.3], "1200 to 1400": [0.3, 0.0, 0.0, 0.01, 0.6], "1400 to 1600": [0.2, 0.0, 0.0, 0.01, 0.0], "1600 to 1800": [0.1, 0.015, 0.0, 0.01, 7.7], "1800 to 2000": [0.2, 0.002, 0.0, 0.01, 4.8], "2000 to 2200": [1.0, 0.0, 0.0, 0.01, 3.1], "2200 to 2400": [1.0, 0.0, 0.0, 0.01, 3.5], "2400 to 2600": [1.9, 0.001, 0.0, 0.01, 12.8], "2600 to 2800": [3.7, 0.002, 0.0, 0.01, 15.3], "2800 to 3000": [0.3, 0.002, 0.0, 0.01, 0.0]}}, "run_times": ["r²SCAN+rVV10 relaxation, perturbation theory and Allen–Feldman sums in our DFT code, 4 runs (119 to 120 atoms): 551 to 669 s each on 16 vCPUs (AMD EPYC).", "r²SCAN+rVV10 relaxation, perturbation theory with a field and Allen–Feldman sums in our DFT code, 2 runs (119 to 123 atoms): 689 to 710 s each on 16 vCPUs (AMD EPYC)."]}